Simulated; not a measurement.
{"formula": "TcC3O3Cl", "space_group": "I-43m", "property": "band gap", "method": {"name": "HSE06, without phonons or spin–orbit coupling, but for the values that name the coupling", "program": "dft", "known_error": "In our tests on crystals of molecules or rare-gas atoms, HSE06's gap was 2 to 4.6 eV narrower than our G₀W₀'s and 3.8 narrower than one measured band gap, though 0.3 above one edge of absorption."}, "structure": {"cell": {"a": 10.113}, "sites": [["Tc", "8c", 0.1349, 0.1349, 0.1349], ["C", "24g", 0.1368, 0.1368, 0.3216], ["O", "24g", 0.1387, 0.1387, 0.435], ["Cl", "8c", 0.382, 0.382, 0.382]], "relaxed_in": "r²SCAN+rVV10", "starting_structure": "a calculated one from the Materials Cloud three-dimensional crystals database, as copied in the data set Massive Atomic Diversity"}, "values": {"band_gap_eV": 4.24, "gap_type": "direct", "valence_top_at": "H", "conduction_bottom_at": "H", "least_direct_gap_eV": 4.24, "band_gap_with_spin_orbit_eV": 4.2}, "ground_state": {"method": "r²SCAN+rVV10", "program": "dft", "energy_above_hull_meV_per_atom": 131, "band_gap_eV": 3.33, "magnetic_order": "none"}, "notes_on_the_results": {"notes": ["The gap with spin–orbit coupling is HSE06's, less the 0.04 eV that the coupling takes from the gap in r²SCAN on this structure."]}, "run_times": {"this_property": ["HSE06 single point with band energies (32 atoms, 3×3×3 k-mesh, bands at 3 k-points): 54 s on 16 vCPUs (Intel Xeon).", "r²SCAN single point, 2 runs (32 atoms): 16 s (3×3×3 k-mesh) and 34 s (5×5×5 k-mesh) on 4 vCPUs (Intel Xeon).", "r²SCAN single point with band energies (32 atoms, 3×3×3 k-mesh, bands at 22 k-points): 8 s on 16 vCPUs (AMD EPYC).", "r²SCAN single point with band energies (32 atoms, 3×3×3 k-mesh, bands at 10 k-points): 34 s on 4 vCPUs (Intel Xeon).", "r²SCAN+SOC single point with band energies (32 atoms, 3×3×3 k-mesh, with a search for the band edges over many further k-points): 3.2 min on 16 vCPUs (Intel Xeon).", "Together these used 74 vCPU-minutes.", "Of these, the runs added for a study of the band edges with spin–orbit coupling (methods run: r²SCAN, r²SCAN+SOC) used 60 vCPU-minutes.", "A calculation may also rest on runs that weren't added for it."]}}